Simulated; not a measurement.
{"step": "SiI2CH2CHCH2* → SiICH2CHCH2* + I*", "face": "CoSi₂(110)", "about": "Part of a network of reactions for the thermal atomic layer deposition of CoSi2 on itself. The slab was cut from the crystal at rev-vdW-DF2's lattice (a = 5.349 Å), and is 7.6 Å thick, with its lowest 60% of atoms held and Co and Si outermost. In rev-vdW-DF2 its surface energy is 16% above that of the lowest face that was tried, (111), at chemical potentials midway between those of the film's equilibria with its two neighbouring solids. In rev-vdW-DF2's tests of this slab with Cl, CO and an adatom, a finer k-mesh than the energies' moved an energy of adsorption by up to 0.03 eV (1.8%), a wider cell (where the site was the same) by 0.02 eV (1.3%), and more held layers by 0.03 eV (1.8%), where the percentages are of those energies' mean size.", "method": "Plane-wave PAW DFT in our DFT code. rev-vdW-DF2 made the structures and vibrations, from starts that learned potentials proposed, and r²SCAN+rVV10, optB88-vdW and RPBE are single points on those structures. optB88-vdW is close kin to rev-vdW-DF2, so their agreement shows little, and RPBE has no dispersion, so it binds large fragments too weakly. A star marks what is adsorbed. Each fragment is alone in its cell on a clean face, where a film that grows is crowded and rough. Energies are electronic, with no zero-point energy unless they say so. The slab is Co30Si60, with its lowest 54 atoms held, in a cell of 1.21 nm² by 25 Å, with a dipole correction. Its k-mesh is 2×2 shifted for structures and 3×3 shifted for energies, which are extrapolated from a Gaussian smearing of 0.2 eV. Each energy had a search for lower electronic states. rev-vdW-DF2's also tested for a magnet, and the other methods have spin only where it found one. Wavenumbers are with the slab held still, so by the reduced mass the stretch of a bond to one of its atoms is too low, by up to about half where that atom is much the lighter. Reactants and products are each at their lowest found, and apart, from runs that aren't among those timed here. Atoms count as bonded within 1.22 times the sum of their covalent radii plus 0.1 Å, and hollows of different stacking aren't told apart.", "search": "The learned potential PET-MAD began 18 scans and 40 guesses with the bonds half made, and refined the lowest, which it also tried at 24 other places. Another learned potential climbed from 32 copies of the lowest tops. DFT tried 4 of the lowest paths, and a lower one may exist. Moves between sites and conformers are taken to be faster than the step. One calculator jumped between all these structures, which is the likely cause of any warning on its trajectory's energy.", "known_errors": ["Against 15 barriers of small molecules on Ru, Rh, Ir and NiAl, derived from measurements (three are those of functionals that match molecular beams, one of them RPBE), the mean absolute error was 0.41 eV (46% of the mean size) in rev-vdW-DF2, 0.50 (55%) in r²SCAN+rVV10, 0.35 (39%) in optB88-vdW and 0.16 (18%) in RPBE. On average rev-vdW-DF2 put the 7 from the gas 0.56 eV (77%) too low, the 5 splittings on the surface 0.29 eV (31%) too low and the 3 recombinations 0.28 eV (22%) too high. In rev-vdW-DF2, 29 differences between them of over 0.2 eV (0.87 on average) were 58% off, and 86% had the right sign. So rev-vdW-DF2 missed our pass mark (0.2 eV and 25%, with differences under 50% off and 85% right in sign). RPBE met it. Trends between faces are barely tested. No measured case had a halogen, a precursor or a large ligand, or was on Mo or a silicide.", "A random 162 steps were searched again on PET-MAD alone, about three times as hard and from another seed. In rev-vdW-DF2 its top was over 0.1 eV lower (about 14% of a typical barrier) in 24, and that much higher in 11. Only 10 of the lower ones were converged saddles that lead to the products, and those were at most 0.5 eV lower.", "As a test of the program alone, VASP made r²SCAN+rVV10 single points on the same structures for 1099 steps of smaller fragments without spin. Its barriers differed from our DFT code's by a mean 0.004 eV (0.6% of their mean size), and by at most 0.03."], "outcome": "The top is a saddle that was converged on DFT's forces, with a negative curvature along its mode. DFT relaxations from its two sides gave the structures before and after it. Those could stop at 0.05 eV/Å, so either may be a shelf and no true minimum.", "top_above_the_reactants_eV": {"rev-vdW-DF2": 0.08, "r²SCAN+rVV10": 0.09, "optB88-vdW": 0.06, "RPBE": 0.07, "range": "0.03 eV, of values near zero (0.03 eV without RPBE)"}, "reaction_energy_eV": {"rev-vdW-DF2": -0.16, "r²SCAN+rVV10": -0.2, "optB88-vdW": -0.17, "RPBE": -0.19, "range": "0.04 eV, 22% of their mean size (0.04 eV without RPBE)", "signs": "agree"}, "rates": {"about": "By transition-state theory, at kT/h over the highest in free energy of the top and the two sides, with no tunnelling, diffusion or count of equivalent paths. Where two fragments meet, a constant is per site, and is to be multiplied by both coverages. The adsorbate's atoms vibrate harmonically on a rigid slab, with imaginary modes and those under 50 cm⁻¹ raised to that, which understates the entropy of what is loosely bound.", "°C": [200, 300, 400], "forward": {"rev-vdW-DF2_zero_point_change_to_the_top_eV": -0.01, "rev-vdW-DF2_prefactor_over_the_top_at_300_°C_per_s": "2.9e+12", "log10_rate_constant_per_s": {"rev-vdW-DF2": [11.7, 11.9, 12.0], "r²SCAN+rVV10": [11.6, 11.8, 11.9], "optB88-vdW": [11.9, 12.0, 12.1], "RPBE": [11.8, 12.0, 12.1], "range": [0.3, 0.2, 0.2], "range_without_RPBE": [0.3, 0.2, 0.2]}}, "backward": {"rev-vdW-DF2_zero_point_change_to_the_top_eV": -0.01, "rev-vdW-DF2_prefactor_over_the_top_at_300_°C_per_s": "2.9e+12", "log10_rate_constant_per_s": {"rev-vdW-DF2": [10.0, 10.5, 10.8], "r²SCAN+rVV10": [9.5, 10.0, 10.4], "optB88-vdW": [10.1, 10.5, 10.8], "RPBE": [9.8, 10.3, 10.6], "range": [0.6, 0.5, 0.4], "range_without_RPBE": [0.6, 0.5, 0.4]}}}, "in_rev-vdW-DF2": {"apart": {"SiI2CH2CHCH2*": "C to 1 Si (×2); Si to 1 Co and 1 Si; I to 1 Co and 1 Si", "SiICH2CHCH2*": "C to 1 Si (×2); Si to 1 Co and 1 Si", "I*": "I to 1 Co and 1 Si"}, "along_the_path": {"before": {"eV_against_the_top_on_the_structures_mesh": -0.06, "parting_Si9–I11_Å": 2.76, "bonded": "C to 1 Si (×2); Si to 1 Co; I to 1 Si"}, "top": {"eV_against_the_top_on_the_structures_mesh": 0.0, "parting_Si9–I11_Å": 2.87, "bonded": "C to 1 Si (×2); Si to 1 Co; I to 1 Si"}, "after": {"eV_against_the_top_on_the_structures_mesh": -0.17, "parting_Si9–I11_Å": 4.12, "bonded": "C to 1 Si (×2); Si to 1 Co and 2 Si; I to 1 Co and 1 Si"}}, "at_the_top": {"bonds_to_the_slab_Å": {"C1–Si(s)": [1.92], "C4–Si(s)": [1.97], "Si9–Co(s)": [2.17], "I11–Si(s)": [2.77]}, "own_bonds_Å": {"C1–C4": 1.53, "C4–C6": 1.53, "C6–Si9": 1.91, "Si9–I10": 2.5, "Si9–I11": 2.87}, "bader_charge_e": -1.16, "bader_charges_e": {"C1": -0.63, "C4": -0.55, "C6": -0.66, "Si9": 1.41, "I10": -0.49, "I11": -0.34}, "work_function_eV": {"clean": 5.09, "with_it": 4.84}, "d_band_centre_of_the_bonded_atoms_when_clean_eV": -1.17, "largest_move_of_a_slab_atom_Å": 0.34, "wavenumbers_cm-1": "25i 23 39 53 79 96 128 143 190 232 287 358 406 486 574 624 700 702 897 980 1014 1058 1081 1141 1171 1260 1367 1373 2877 2910 2927 2950 2978", "structure_Å": "C1 0.00 0.00 1.72; H2 -0.34 1.05 1.82; H3 0.75 -0.18 2.51; C4 -1.19 -0.95 1.82; H5 -0.82 -1.97 2.01; C6 -2.22 -0.55 2.88; H7 -2.74 -1.45 3.28; H8 -1.77 -0.04 3.74; Si9 -3.66 0.44 2.11; I10 -5.56 0.24 3.73; I11 -3.13 3.23 2.52; Si(s) 0.84 -0.09 0.00; Si(s) -1.98 -1.03 0.02; Co(s) -3.87 0.34 -0.05; Si(s) -3.27 2.48 -0.15"}}, "doubts": ["Some of these results are doubtful; see the notes after them."], "notes_on_the_results": {"doubts": ["SiICH2CHCH2* moves an atom of the slab by 0.83 Å, so it doesn't simply lie on the face as that was cut."]}, "run_times": ["a search for a fragment's poses with the learned potential PET-MAD (101 atoms): 1,172 s on 16 vCPUs (AMD EPYC).", "a search for a step's saddles with the learned potential PET-MAD (101 atoms): 977 s on 16 vCPUs (AMD EPYC).", "rev-vdW-DF2 search for a saddle and its ends in our DFT code, with the learned potential PET-MAD choosing the steps, 2 runs (101 atoms): 773 to 943 s each on 16 vCPUs (AMD EPYC, Intel Xeon).", "rev-vdW-DF2 relaxation of a slab in our DFT code (90 atoms): 25 s on 16 vCPUs (AMD EPYC).", "rev-vdW-DF2 single point on a slab in our DFT code, with a search for lower electronic states, 3 runs (90 to 101 atoms): 59 to 581 s each on 16 vCPUs (AMD EPYC, Intel Xeon).", "r²SCAN+rVV10 single point on a slab in our DFT code, with a search for lower electronic states, 2 runs (90 to 101 atoms): 132 to 168 s each on 16 vCPUs (AMD EPYC).", "optB88-vdW single point on a slab in our DFT code, with a search for lower electronic states, 2 runs (90 to 101 atoms): 138 to 154 s each on 16 vCPUs (Intel Xeon).", "RPBE single point on a slab in our DFT code, with a search for lower electronic states, 2 runs (90 to 101 atoms): 38 to 66 s each on 16 vCPUs (AMD EPYC).", "searches for saddles and their ends with a learned potential, and not DFT (101 atoms): 25 s on one shared H100.", "rev-vdW-DF2 force constants of an adsorbate by finite differences in our DFT code, 2 runs (101 atoms): 503 to 522 s each on 16 vCPUs (AMD EPYC)."]}